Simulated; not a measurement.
{"formula": "ZrSnS3", "space_group": "Pnma", "property": "the electronic and static permittivities, Born charges and optical vibrations at Γ", "method": {"name": "the dielectric response, starting from the crystal as relaxed in HSE06", "program": "our DFT code", "run_in": "HSE06", "by_quantity": ["birefringence: HSE06, of the electrons alone, at long wavelengths; in size", "refractive index: HSE06, of the electrons alone, at long wavelengths"], "in_general": "Perturbation theory gives the electronic permittivity and, except in most magnets, the Born charges. Where it can't take the ground state's functional, another stands in. Harmonic vibrations give the ions' part. Against measurements, r²SCAN's electronic permittivity was typically 5% off (HSE06's 2%), at worst 31% high or 66% low, and the top frequency 3%. Across 120 crystals, r²SCAN's static permittivity was typically 4% off below 20, and 21% above. Our DFT code gives the electrons' response and force constants. A repeat uses VASP. Our own scripts take slopes where runs give only forces or Berry phases, impose symmetry and sum rules, find the modes, and apply Gonze and Lee's formulas.", "caveats": ["Our DFT code calculated the response to a field and the vibrations at Γ by perturbation theory in HSE06, for the relaxed crystal. The force constants come from a coarser k-mesh than usual, and are corrected by the change that r²SCAN shows between the two. The field's k-mesh was a little too coarse. So the response is corrected by two thirds of the change that r²SCAN shows from that mesh to a converged one, since HSE06's electronic permittivity changed by about that share in our tests.", "Those differ slightly, which adds to the error of any difference between the runs, and can by itself fail a check."]}, "values": {"electronic_permittivity": 7.01, "static_permittivity": 19.5, "refractive_index": 2.647, "birefringence": 0.36, "lowest_optical_vibration_at_Γ_in_cm⁻¹": 25, "highest_vibration_at_Γ_without_the_longitudinal_shift_in_cm⁻¹": 340, "highest_vibration_at_Γ_with_the_longitudinal_shift_in_cm⁻¹": 342}, "structure": {"cell": {"a": 9.526, "b": 3.73, "c": 14.273}, "sites": [["Zr", "4c", 0.1555, 0.25, 0.0497], ["Sn", "4c", 0.0604, 0.25, 0.6666], ["S", "4c", 0.0141, 0.25, 0.8956], ["S", "4c", 0.179, 0.25, 0.4965], ["S", "4c", 0.2631, 0.25, 0.2122]], "relaxed_in": "HSE06", "starting_structure": "a measured one from the Crystallography Open Database"}, "notes_on_the_results": {"notes": ["Our DFT code calculated the response to a field and the vibrations at Γ by perturbation theory in HSE06, for the relaxed crystal. The force constants come from a coarser k-mesh than usual, and are corrected by the change that r²SCAN shows between the two. The field's k-mesh was a little too coarse. So the response is corrected by two thirds of the change that r²SCAN shows from that mesh to a converged one, since HSE06's electronic permittivity changed by about that share in our tests. Uncorrected, its mean is 6.89.", "Electronic permittivity ε∞, with the ions held: 6.78 along a, 8.08 along b and 6.16 along c, with a mean of 7.01. Well below the gap and above the vibrations, the mean gives a refractive index of 2.647, and the birefringence is 0.360.", "Born charges in e, as means over directions: Zr +4.74 (principal values +2.18, +5.30 and +6.73), Sn +2.53 (principal values +1.90, +2.84 and +2.86), S1 −2.71 (principal values −3.29, −2.91 and −1.92), S2 −2.46 (principal values −3.64, −2.26 and −1.47), S3 −2.11 (principal values −2.66, −2.44 and −1.22).", "Static permittivity, with the ions free and the cell held: 13.6 along a, 29.9 along b and 14.9 along c, with a mean of 19.5. Of the 12.4 that the ions add to the mean, 6.40 comes from the vibration at 167 cm⁻¹ (kinetic energy 69% S and 27% Zr), 1.39 from that at 45 cm⁻¹ (48% Sn, 27% Zr and 25% S) and 1.21 from that at 253 cm⁻¹ (72% S and 18% Zr). The lowest vibration that adds 0.1 or more is at 25 cm⁻¹ (39% Sn, 32% Zr and 29% S), and adds 0.45. The polar vibrations' mean frequency, weighted by what each adds and taken over inverse squares, is 75 cm⁻¹.", "Optical vibrations at Γ, without the longitudinal shift, run from 25 to 340 cm⁻¹, and number 57. The lowest one's kinetic energy is 40% Sn, 31% Zr and 30% S, and the highest one's 64% S and 33% Zr. With the field that a long polar wave brings, the highest frequency in any direction is 342 cm⁻¹."]}, "run_times": {"this_calculation": ["Our DFT code, HSE06 DFPT Γ-point phonons with their ground state (20 atoms, 10 k-points): 3.8 min on 32 vCPUs (AMD EPYC).", "Our DFT code, r²SCAN DFPT Γ-point phonons with their ground state, 2 runs (20 atoms): 20 s (10 k-points) and 49 s (60 k-points) on 16 vCPUs (AMD EPYC).", "Our DFT code, HSE06 single point (20 atoms, 20 k-points): 78 s on 16 vCPUs (AMD EPYC).", "Our DFT code, HSE06 DFPT permittivity and Born charges with their ground state (20 atoms, 20 k-points): 22 min on 32 vCPUs (AMD EPYC).", "Our DFT code, r²SCAN DFPT permittivity and Born charges with their ground state (20 atoms, 20 k-points): 73 s on 16 vCPUs (AMD EPYC).", "Our DFT code, r²SCAN DFPT permittivity and Born charges with their ground state (20 atoms, 60 k-points, further k-points of its own for the field's response): 1.9 min on 16 vCPUs (AMD EPYC).", "Together these used 15 vCPU-hours."]}}